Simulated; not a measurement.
{"formula": "MgHgTe2", "space_group": "Pmn2_1", "property": "lattice thermal conductivity", "of": {"temperature_K": 600}, "method": {"name": "the phonons' Boltzmann equation with three-phonon, four-phonon and isotope scattering, and wave-like tunnelling between branches, on forces from r²SCAN+rVV10", "program": "The DFT code, phono3py 4.13 and FourPhonon 1.3, with our own scripts for the force constants", "known_error": "In our tests near 300 K, some in PBEsol, crystals that were too anharmonic for this method or had imaginary modes came out at 0.3 to 4 times the measured value."}, "notes": ["Mg and Hg are ordered here on sites with like surroundings, over which a real sample may mix them at random. The conductivity is the ordered model's. Scattering by disorder is left out, so the disordered alloy's may be several times lower, above all where it mixes unlike masses.", "An element's sites are numbered in the order in which the structure lists them.", "Wavevectors q are in the reciprocal axes of the conventional cell.", "The values leave out spin–orbit coupling.", "The remaining notes are on the crystal's structure and ground state.", "Without spin–orbit coupling, a narrow gap in r²SCAN+rVV10 of a compound of Sb, Te, Hg or Tl can be too wide as well as too narrow.", "With spin–orbit coupling a gap in r²SCAN+rVV10 is usually too narrow, so it needn't be nearer the real one than the gap without."], "caution": "Some of these results are doubtful; see the notes after them.", "structure": {"cell": {"a": 4.598, "b": 9.135, "c": 6.483}, "sites": [["Mg", "2a", 0, 0.1231, 0], ["Hg", "2a", 0, 0.6255, 0.0043], ["Te", "2a", 0, 0.3714, 0.2505], ["Te", "2a", 0, 0.8793, 0.2586]], "relaxed_in": "r²SCAN+rVV10", "starting_structure": "a calculated one from the Alexandria database"}, "values": {"conductivity_W_per_m_K": null}, "ground_state": {"method": "r²SCAN+rVV10", "program": "dft", "energy_above_hull_meV_per_atom": 12, "magnetic_order": "none"}, "notes_on_the_results": {"notes": ["The conductivity isn't settled, since in displacements as large as thermal motion's at 600 K the cubic forces are 36.2% of the harmonic ones, and we trust force constants of the lattice at rest only up to 30%. The fitted force constants give no imaginary phonon.", "Its phonons' widths are on average 13.9% of their frequencies, where we trust this perturbation theory only up to 8%. Without four-phonon scattering, whose calculated rates are unsure once they are so high, the mean width would be 6.5%. The solution itself came to 0.41 W/(m K), as a mean over directions. That and the figures below may be far off, and count as no values. In our tests, crystals that were too anharmonic mostly came out at 0.4 to 0.9 times their measured conductivities, but CuI at 4 times. The force constants were fitted to the forces in 178 randomly displaced supercells, with Born charges found by perturbation theory with r²SCAN.", "By direction, the solution came to 0.50 W/(m K) along a, 0.31 along b and 0.42 along c.", "The heat capacity is 1.20 MJ/(m³ K). In displacements as large as classical thermal motion's, the cubic forces are 36% of the harmonic ones. The strongest bonds set that figure, which says little of a loosely held atom. Over all the modes, most of which carry little heat, the phonons' widths are on average 13.9% of their frequencies, and would be 6.5% without four-phonon scattering. Four-phonon collisions make 50% of the scattering of those that carry the heat.", "Half of the heat is carried by phonons below 16 cm⁻¹, and nine tenths below 73, in a spectrum that reaches 274 and whose widest gap runs from 138 to 236. Half is carried by free paths of over 9.3 nm, in modes that hold 0.52% of the heat capacity. Half is carried by phonons that are faster than 1.4 km/s, and half by those that live longer than 5.4 ps. These medians follow whichever modes still carry the heat, so more scattering can raise them.", "By frequency, in steps of 10 cm⁻¹ from zero, the shares of the heat are 34, 20, 6, 6, 6, 10, 6, 5 and 3%, with 3% above 90. By branch, counted from the lowest at each wavevector, the first 6 carry 27, 26, 3, 3, 4 and 4%, and the other 18 together 33%.", "These are the 8 modes with the largest shares of the heat on this mesh of 1,155 wavevectors, each with its number of equivalent wavevectors, its frequency, speed and lifetime, and their joint share: branch 1 at q = (0, 0, 1/11), ×2, 8 cm⁻¹, 1.6 km/s, 140 ps, 5.3%; branch 2 at q = (1/15, 0, 0), ×2, 9 cm⁻¹, 1.8 km/s, 90 ps, 4.5%; branch 2 at q = (0, 0, 1/11), ×2, 8 cm⁻¹, 1.6 km/s, 110 ps, 4.2%; branch 2 at q = (0, 1/7, 0), ×2, 10 cm⁻¹, 1.8 km/s, 60 ps, 3.4%; branch 2 at q = (1/15, 0, 1/11), ×4, 9 cm⁻¹, 1.4 km/s, 66 ps, 3.3%; branch 1 at q = (0, 1/7, 1/11), ×4, 9 cm⁻¹, 1.2 km/s, 75 ps, 2.9%; branch 1 at q = (1/15, 1/7, 1/11), ×8, 10 cm⁻¹, 1.2 km/s, 40 ps, 2.9%; branch 1 at q = (1/15, 0, 1/11), ×4, 8 cm⁻¹, 1.2 km/s, 62 ps, 2.6%. The modes nearest Γ also stand for the longer waves that the mesh misses, so their shares, and those of the lowest frequencies, depend on the mesh. The four-phonon rates are sampled at random, so the lifetime and share of a mode that is scattered mostly that way can be far off.", "It would be 107% higher without four-phonon scattering, the same with one isotope of each element, and the same by relaxation times, which treat every collision as resisting the flow. The rise without four-phonon scattering is more than those collisions' share suggests, partly since it rests on modes with little other scattering, which are sampled coarsely. Tunnelling between modes gives 27% of it, or 0.11 W/(m K), which is left out of the shares of the heat above. Our own correction for the longest sound waves, which phono3py's mesh samples poorly, gives 11% of the conductivity. In grains of 100 nm, whose walls scatter every phonon, it is 0.33 W/(m K), or 80% as much. That includes 0.11 W/(m K) of tunnelling, which was calculated again with the walls' scattering added to the modes' widths. Of the heat in those grains, tunnelling aside, half is carried below 34 cm⁻¹ and nine tenths below 78, and the lowest three branches carry 43%. With tunnelling, the conductivity within such a grain is 0.43 W/(m K) along a, 0.26 along b and 0.30 along c. Tunnelling isn't calculated again for the mean values without four-phonon scattering and with one isotope of each element, but is held at 0.11 W/(m K).", "By the fitted force constants, the lowest optical mode at Γ is 18 cm⁻¹, moving the atoms mostly along a, with 77% of its kinetic energy on Hg and 23% on Te (23% on Te1); and the lowest mode of the waves that double the cell, at q = (0, 1/2, 0), is 15 cm⁻¹, moving the atoms mostly along a, with 66% of its kinetic energy on Hg and 34% on Te (32% on Te1). Under 40 cm⁻¹ the fit can be off by tens of cm⁻¹, and can hide a weak instability. A mode can be low because its atoms are heavy, so these shares needn't show which atom is held most loosely.", "At 600 K its phonons are strongly damped. Heat then also shifts their frequencies, which is left out, and can change the value by a third or more.", "A separate calculation of its harmonic spectrum, by frozen waves, found no imaginary mode at its own wavevectors."]}, "run_times": {"this_property": ["Drawing of randomly displaced supercells: 1 s on 4 vCPUs (AMD EPYC).", "r²SCAN+rVV10 single point, 146 runs: from 7 s (40 atoms, 4 k-points) to 22 s (40 atoms, 8 k-points) on 16 vCPUs (AMD EPYC), summing to 34 min.", "r²SCAN+rVV10 single point, 36 runs: from 12 s (32 atoms, 4 k-points) to 22 s (24 atoms, 8 k-points) on 4 vCPUs (AMD EPYC), summing to 11 min.", "r²SCAN DFPT permittivity and Born charges with their ground state (8 atoms, 90 k-points, further k-points of its own for the field's response): 69 s on 16 vCPUs (AMD EPYC).", "phono3py and FourPhonon, phonon Boltzmann transport with three-phonon scattering and randomly sampled four-phonon processes, after a fit of force constants to given forces (8 atoms, 1,155 three-phonon q-points): 5.7 min on 16 vCPUs (AMD EPYC).", "Together these used 12 vCPU-hours."]}}